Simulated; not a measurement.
{"series": "Wet etching of Si(OSiH₃)(SiH₃)(OH)–SiH₃, with 3 further water molecules", "what_changes": "the etchant", "about": "These values are gathered from the members' own records, and the series may have further members that aren't given here. A pair of members is compared in the methods that have both. The methods disagree on it if two put it in opposite orders, each by more than any stated margin, and it's otherwise too close to tell if one is within that margin. Signs are counted likewise. A percentage is null where the mean size is within the margin. Agreement between methods doesn't show that they're right.", "quantities": [{"quantity": "the free-energy barrier at 25 °C, in kJ/mol, as the largest rise from the separate reactants, their complex or an intermediate", "methods_and_checks": ["Each cluster is a free molecule, whose name gives the bond that breaks after a dash, or as atoms 1 and 2 of its SMILES, and one step's rate isn't a film's etch rate. The functionals' values are def2-TZVPD single points by PySCF 2.15.1, in SMD water unless another continuum is named, on B3LYP-D4's structures, which a learned potential proposed, and with B3LYP-D4's vibrations. Any CCSD(T) is Psi4 1.11's DLPNO, with MP2's correction to the basis limit and ωB97M-V's solvation. The separate reactants are the cluster alone, and the etchant with its waters, each at 1 mol/L but for water, which is pure. Every method's barrier is along the path whose top is the lowest found by ωB97M-V, though it may start from a minimum beside that path, and every method's highest free energy is on that same path, which needn't be the lowest by the other methods. These calculations missed their check against measurements. ωB97M-V's barriers are 13 kJ/mol (17%) off on average for molecules in water, and order 49 of 53 clearly different pairs rightly, but its differences are about as far off as the measured ones are large. Against films' etch rates it's 27 kJ/mol (30%) off for Si, Ge and their compounds, and 44 (54%) too low for metals' oxides. It orders only 24 of 35 clear pairs of films rightly, and wrongly makes nitride faster than silica in dilute HF, and Ge slower than Si in H₂O₂.", {"for": ["OH⁻"], "about": "Water's own path also runs in such a bath, so a barrier above water's doesn't mean that this etchant slows the step."}, {"for": ["H₂O₂, as an oxidant", "HO₂⁻, as an oxidant", "peracetic acid, as an oxidant"], "about": "In our oxidations by peroxides, ωB97M-V is on average 14 kJ/mol (about 12% of the barrier) above CCSD(T) at 100 highest saddles whose O–O is over 1.7 Å, by up to 49, but on average level with it at 292 shorter ones. So a barrier with a long O–O is probably too high, and its choice between two mechanisms with unlike O–O lengths is unreliable."}, {"for": ["H₂O₂, as an oxidant", "HO₂⁻, as an oxidant", "peracetic acid, as an oxidant"], "about": "The products' complex is the lowest oxidised form that was found, which may lie further steps beyond the last saddle."}], "members": [{"member": "water", "note": "Associative.", "ωB97M-V": 87.7, "PBE0-D3(BJ)": 82.4, "r²SCAN-D4": 77.5, "LC-ωPBE-D3(BJ)": 97.4, "ωB97M-V in C-PCM": 97.6}, {"member": "OH⁻", "note": "Associative.", "ωB97M-V": 50.5, "PBE0-D3(BJ)": 53.6, "r²SCAN-D4": 46.1, "LC-ωPBE-D3(BJ)": 53.9, "ωB97M-V in C-PCM": 47.5}, {"member": "HF", "note": "Associative.", "ωB97M-V": 72.7, "PBE0-D3(BJ)": 77.1, "r²SCAN-D4": 71.9, "LC-ωPBE-D3(BJ)": 90.5, "ωB97M-V in C-PCM": 84.2}, {"member": "F⁻", "note": "Associative.", "ωB97M-V": 40.2, "PBE0-D3(BJ)": 49.7, "r²SCAN-D4": 45.0, "LC-ωPBE-D3(BJ)": 64.8, "CCSD(T)": 48.6, "ωB97M-V in C-PCM": 32.8}, {"member": "HF₂⁻", "note": "Associative.", "ωB97M-V": 57.4, "PBE0-D3(BJ)": 62.3, "r²SCAN-D4": 54.8, "LC-ωPBE-D3(BJ)": 81.5, "ωB97M-V in C-PCM": 54.0}, {"member": "H₂O₂, as an oxidant", "note": "Oxidation in several steps.", "ωB97M-V": 96.1, "PBE0-D3(BJ)": 83.7, "r²SCAN-D4": 61.7, "LC-ωPBE-D3(BJ)": 115.3, "ωB97M-V in C-PCM": 98.5}, {"member": "HO₂⁻, as an oxidant", "note": "Oxidation in several steps.", "ωB97M-V": 29.3, "PBE0-D3(BJ)": 37.7, "r²SCAN-D4": 32.1, "LC-ωPBE-D3(BJ)": 52.6, "ωB97M-V in C-PCM": 28.3}, {"member": "peracetic acid, as an oxidant", "note": "Oxidation in several steps.", "ωB97M-V": 79.8, "PBE0-D3(BJ)": 71.2, "LC-ωPBE-D3(BJ)": 97.7, "ωB97M-V in C-PCM": 88.4}]}, {"quantity": "the path's highest free energy above the separate reactants at 25 °C, in kJ/mol", "methods_and_checks": ["Each cluster is a free molecule, whose name gives the bond that breaks after a dash, or as atoms 1 and 2 of its SMILES, and one step's rate isn't a film's etch rate. The functionals' values are def2-TZVPD single points by PySCF 2.15.1, in SMD water unless another continuum is named, on B3LYP-D4's structures, which a learned potential proposed, and with B3LYP-D4's vibrations. Any CCSD(T) is Psi4 1.11's DLPNO, with MP2's correction to the basis limit and ωB97M-V's solvation. The separate reactants are the cluster alone, and the etchant with its waters, each at 1 mol/L but for water, which is pure. Every method's barrier is along the path whose top is the lowest found by ωB97M-V, though it may start from a minimum beside that path, and every method's highest free energy is on that same path, which needn't be the lowest by the other methods. These calculations missed their check against measurements. ωB97M-V's barriers are 13 kJ/mol (17%) off on average for molecules in water, and order 49 of 53 clearly different pairs rightly, but its differences are about as far off as the measured ones are large. Against films' etch rates it's 27 kJ/mol (30%) off for Si, Ge and their compounds, and 44 (54%) too low for metals' oxides. It orders only 24 of 35 clear pairs of films rightly, and wrongly makes nitride faster than silica in dilute HF, and Ge slower than Si in H₂O₂.", {"for": ["OH⁻"], "about": "Water's own path also runs in such a bath, so a barrier above water's doesn't mean that this etchant slows the step."}, {"for": ["H₂O₂, as an oxidant", "HO₂⁻, as an oxidant", "peracetic acid, as an oxidant"], "about": "In our oxidations by peroxides, ωB97M-V is on average 14 kJ/mol (about 12% of the barrier) above CCSD(T) at 100 highest saddles whose O–O is over 1.7 Å, by up to 49, but on average level with it at 292 shorter ones. So a barrier with a long O–O is probably too high, and its choice between two mechanisms with unlike O–O lengths is unreliable."}, {"for": ["H₂O₂, as an oxidant", "HO₂⁻, as an oxidant", "peracetic acid, as an oxidant"], "about": "The products' complex is the lowest oxidised form that was found, which may lie further steps beyond the last saddle."}], "members": [{"member": "water", "ωB97M-V": 87.7, "PBE0-D3(BJ)": 82.4, "r²SCAN-D4": 77.5, "LC-ωPBE-D3(BJ)": 97.4, "ωB97M-V in C-PCM": 97.6}, {"member": "OH⁻", "ωB97M-V": 31.7, "PBE0-D3(BJ)": 33.5, "r²SCAN-D4": 22.8, "LC-ωPBE-D3(BJ)": 38.8, "ωB97M-V in C-PCM": 28.4}, {"member": "HF", "ωB97M-V": 72.7, "PBE0-D3(BJ)": 77.1, "r²SCAN-D4": 71.9, "LC-ωPBE-D3(BJ)": 90.5, "ωB97M-V in C-PCM": 84.2}, {"member": "F⁻", "ωB97M-V": 40.2, "PBE0-D3(BJ)": 49.7, "r²SCAN-D4": 45.0, "LC-ωPBE-D3(BJ)": 64.8, "CCSD(T)": 48.6, "ωB97M-V in C-PCM": 32.8}, {"member": "HF₂⁻", "ωB97M-V": 57.4, "PBE0-D3(BJ)": 62.3, "r²SCAN-D4": 54.8, "LC-ωPBE-D3(BJ)": 81.5, "ωB97M-V in C-PCM": 54.0}, {"member": "H₂O₂, as an oxidant", "ωB97M-V": 96.1, "PBE0-D3(BJ)": 83.7, "r²SCAN-D4": 61.7, "LC-ωPBE-D3(BJ)": 115.3, "ωB97M-V in C-PCM": 98.5}, {"member": "HO₂⁻, as an oxidant", "ωB97M-V": 26.2, "PBE0-D3(BJ)": 31.1, "r²SCAN-D4": 22.1, "LC-ωPBE-D3(BJ)": 52.1, "ωB97M-V in C-PCM": 20.7}, {"member": "peracetic acid, as an oxidant", "ωB97M-V": 79.8, "PBE0-D3(BJ)": 71.2, "LC-ωPBE-D3(BJ)": 97.7, "ωB97M-V in C-PCM": 88.4}]}, {"quantity": "the free energy of the whole reaction with the neutral reagent, between separate molecules with no explicit water at 25 °C, in kJ/mol", "methods_and_checks": ["Each cluster is a free molecule, whose name gives the bond that breaks after a dash, or as atoms 1 and 2 of its SMILES, and one step's rate isn't a film's etch rate. The functionals' values are def2-TZVPD single points by PySCF 2.15.1, in SMD water unless another continuum is named, on B3LYP-D4's structures, which a learned potential proposed, and with B3LYP-D4's vibrations. Any CCSD(T) is Psi4 1.11's DLPNO, with MP2's correction to the basis limit and ωB97M-V's solvation. The separate reactants are the cluster alone, and the etchant with its waters, each at 1 mol/L but for water, which is pure.", "Against eight measured equilibria, ωB97M-V's net reactions are 28 kJ/mol (109%) too favourable for the four in which HF replaces a borate's OH, and 6 (47%) off on average for the rest.", {"for": ["HF"], "about": "Against the NBS tables (Wagman et al., J. Phys. Chem. Ref. Data 11, Suppl. 2, 1982), ωB97M-V in SMD hydrates a lone HF 14 kJ/mol (43%) too weakly, and a water 4 kJ/mol (16%) too strongly, which by itself makes the side with HF too high."}], "members": [{"member": "water", "ωB97M-V": -128.5, "PBE0-D3(BJ)": -106.6, "r²SCAN-D4": -122.4, "LC-ωPBE-D3(BJ)": -113.3, "CCSD(T)": -123.3, "ωB97M-V in C-PCM": -133.1}, {"member": "HF", "ωB97M-V": -163.4, "PBE0-D3(BJ)": -139.6, "r²SCAN-D4": -159.2, "LC-ωPBE-D3(BJ)": -146.7, "CCSD(T)": -158.3, "ωB97M-V in C-PCM": -165.1}, {"member": "H₂O₂, as an oxidant", "ωB97M-V": -546.3, "PBE0-D3(BJ)": -519.6, "r²SCAN-D4": -535.3, "LC-ωPBE-D3(BJ)": -534.8, "CCSD(T)": -555.8, "ωB97M-V in C-PCM": -548.1}, {"member": "peracetic acid, as an oxidant", "ωB97M-V": -549.6, "PBE0-D3(BJ)": -520.6, "r²SCAN-D4": -529.2, "LC-ωPBE-D3(BJ)": -539.2, "CCSD(T)": -556.4, "ωB97M-V in C-PCM": -549.5}], "agreement": {"margin": 4.0, "all methods": {"on_each_member's_sign": {"agree": 4, "disagree": 0}, "on_each_pair's_order": {"agree": 5, "disagree": 1}}, "PBE0-D3(BJ) against ωB97M-V": {"on_each_member's_sign": {"agree": 4, "disagree": 0}, "on_each_pair's_order": {"agree": 5, "disagree": 0, "too_close_to_tell": 1}, "mean_difference": 25.3, "mean_absolute_difference_as_percent_of_the_mean_size": 7.3, "mean_absolute_difference_in_changes_between_members_as_percent_of_their_mean_size": 1.5}, "r²SCAN-D4 against ωB97M-V": {"on_each_member's_sign": {"agree": 4, "disagree": 0}, "on_each_pair's_order": {"agree": 5, "disagree": 0, "too_close_to_tell": 1}, "mean_difference": 10.4, "mean_absolute_difference_as_percent_of_the_mean_size": 3.0, "mean_absolute_difference_in_changes_between_members_as_percent_of_their_mean_size": 3.2}, "LC-ωPBE-D3(BJ) against ωB97M-V": {"on_each_member's_sign": {"agree": 4, "disagree": 0}, "on_each_pair's_order": {"agree": 5, "disagree": 0, "too_close_to_tell": 1}, "mean_difference": 13.4, "mean_absolute_difference_as_percent_of_the_mean_size": 3.9, "mean_absolute_difference_in_changes_between_members_as_percent_of_their_mean_size": 1.4}, "CCSD(T) against ωB97M-V": {"on_each_member's_sign": {"agree": 4, "disagree": 0}, "on_each_pair's_order": {"agree": 5, "disagree": 0, "too_close_to_tell": 1}, "mean_difference": -1.5, "mean_absolute_difference_as_percent_of_the_mean_size": 1.9, "mean_absolute_difference_in_changes_between_members_as_percent_of_their_mean_size": 3.4}, "ωB97M-V in C-PCM against ωB97M-V": {"on_each_member's_sign": {"agree": 4, "disagree": 0}, "on_each_pair's_order": {"agree": 5, "disagree": 0, "too_close_to_tell": 1}, "mean_difference": -2.0, "mean_absolute_difference_as_percent_of_the_mean_size": 0.6, "mean_absolute_difference_in_changes_between_members_as_percent_of_their_mean_size": 0.9}}}]}